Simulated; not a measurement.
{"formula": "Hf4FeCoP2", "space_group": "Pm", "property": "plasma frequency and Fermi velocity", "method": {"name": "r²SCAN", "program": "The DFT code and BoltzTraP2 26.3.1", "known_error": "In our tests on 28 metals, its plasma frequencies missed the measured ones by 13% in the median and were mostly too high, most of all in the magnets Fe and FeSn, at 1.7 and 2.6 times the measured."}, "notes": ["BoltzTraP2 interpolated the bands from 594 irreducible k-points. The sums over the Fermi surface are at 300 K, without spin–orbit coupling. The plasma frequency is Drude's, unscreened. All electrons are taken to have one mean free path λ, which isn't calculated. Correlations that make electrons heavier are left out.", "These are the figures of the magnetic order that is given, and can change much with that order.", "The remaining notes are on the crystal's structure and ground state.", "r²SCAN puts the magnetic metals Cr, Fe and Co too low in energy beside many of their compounds, so one that has been made can seem unstable, most of all where that element is among its competing phases.", "r²SCAN can give a metal moments that are too large, or that the real one lacks, and can choose the wrong order."], "structure": {"cell": {"a": 5.197, "b": 3.549, "c": 7.46, "beta": 109.1}, "sites": [["Hf", "1a", 0, 0, 0], ["Hf", "1a", 0.476, 0, 0.4796], ["Hf", "1b", 0.0615, 0.5, 0.6356], ["Hf", "1b", 0.5502, 0.5, 0.1332], ["Fe", "1a", 0.4037, 0, 0.847], ["Co", "1b", 0.1339, 0.5, 0.2734], ["P", "1a", 0.9102, 0, 0.3492], ["P", "1b", 0.6382, 0.5, 0.7721]], "relaxed_in": "r²SCAN", "starting_structure": "a calculated one from the Open Quantum Materials Database"}, "values": {"plasma_frequency_eV": 2.71, "rms_fermi_velocity_1e5_m_per_s": 3.19, "resistivity_times_mean_free_path_1e-16_ohm_m2": 22.8, "lowest_plasma_frequency_eV": 1.98, "highest_plasma_frequency_eV": 3.38, "resistivity_times_mean_free_path_along_best_axis_1e-16_ohm_m2": 15.5, "resistivity_times_mean_free_path_along_worst_axis_1e-16_ohm_m2": 39.5}, "ground_state": {"method": "r²SCAN", "program": "dft", "energy_above_hull_meV_per_atom": 73, "magnetic_order": "antiferromagnetic"}, "notes_on_the_results": {"notes": ["The plasma frequency is 3.38 eV along b, 2.61 at 24° from the normal to the bc plane and 1.98 at 4° from [10−1], with a root mean square of 2.71. On their own k-mesh, these sums have 0.45 states per eV and atom at the Fermi level.", "The resistivity times λ is 15.5 × 10⁻¹⁶ Ω m² along b, 23.8 at 7° from the normal to the bc plane and 39.5 at 7° from c, with a harmonic mean of 22.8."]}, "run_times": {"this_property": ["r²SCAN single point with band energies, 6 runs (16 atoms, 336 k-points, spin-polarised): from 2.3 min (bands at 320 k-points) to 5.5 min (bands at 297 k-points) on 16 vCPUs, summing to 23 min.", "BoltzTraP2, band interpolation and Boltzmann transport, 3 runs (16 atoms, 20 bands): from 6 s (83 irreducible k-points) to 8 s (594 irreducible k-points) on 4 vCPUs (AMD EPYC), summing to 20 s.", "Together these used 6.3 vCPU-hours."]}}